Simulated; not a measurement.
{"formula": "U2Co2Sn", "space_group": "P4/mbm", "property": "orbital make-up of the electronic states", "method": {"name": "r²SCAN, with Löwdin's projections of the states", "program": "our DFT code", "known_error": "In our tests on 61 crystals, our DFT code and VASP agreed within 0.05 eV on a centre and 1 point on a share nine times in ten, but another choice of orbitals often changes a share by 10 to 60% of itself, and typically moves a centre by 0.1 eV, or by 0.3 for an early metal's d and 0.7 for a metal's p."}, "notes": ["Our DFT code projects the states on free atoms' orbitals, made orthogonal by Löwdin's method, and our own script averages over energy, so counts and shares are approximate.", "A shell's centre is the mean energy of the middle 80% of its filled states, over all its element's atoms, and its marks are the means around their 10% and 90% points. Its count includes its share of the bonds, so a formally empty shell has one too.", "Energies are from the Fermi level, and states are counted down to −12 eV, or −17 for U 6d, Sn 5s and Sn 5p. A shell may have gaps between its marks, so its centre is a mean and needn't be a level. Weight in a distant band can pull a mark far out, and the centre too.", "In reality the 5f states of U are much changed by spin–orbit coupling and by correlation, which are left out, so their figures are only a rough guide.", "Densities of states are of both spins, and are converged to about 5%, except beside narrow peaks and in dips. Those at the Fermi level are averaged over about 0.1 eV, so beside a steep edge they take in its tail.", "The rest of the states lies in shells that aren't named, such as most elements' outer s, or in no orbital, as between the atoms. Most metals' empty p shells aren't projected on, so their neighbours' counts and shares take in part of that weight.", "The d shell of U is wide enough to take in part of the neighbours' states, so its weight in the filled states and at the Fermi level can be too high.", "These states are calculated without spin–orbit coupling, which would split Sn 5p.", "The remaining notes are on the crystal's structure and ground state.", "r²SCAN puts the magnetic metals Cr, Fe and Co too low in energy beside many of their compounds, so one that has been made can seem unstable, most of all where that element is among its competing phases.", "A partly filled 5f shell has several states in r²SCAN, and a calculation can end in one that is up to 0.1 eV per atom above the lowest, with another gap and another ranking of the magnetic orders. In our tests, r²SCAN's volumes for metals with moments on uranium ran from 4% too small to 7% too large.", "DFT can miss strong correlation in the 5f bands of uranium, so the real states at the Fermi level may be quite different.", "r²SCAN can give a metal moments that are too large, or that the real one lacks, and can choose the wrong order."], "caution": "The crystal's structure or ground state is in some doubt; see the notes after the results.", "structure": {"cell": {"a": 7.268, "c": 3.54}, "sites": [["U", "4g", 0.1642, 0.6642, 0], ["Co", "4h", 0.3625, 0.8625, 0.5], ["Sn", "2b", 0, 0, 0.5]], "relaxed_in": "r²SCAN", "starting_structure": "a calculated one from the Materials Project"}, "values": {"filled_shells": {"U 6d": {"electrons_per_atom": 3.1, "centre_eV": -2.79, "lower_mark_eV": -5.7, "upper_mark_eV": -0.7}, "U 5f": {"electrons_per_atom": 2.9, "centre_eV": -0.98, "lower_mark_eV": -2.5, "upper_mark_eV": -0.2}, "Co 3d": {"electrons_per_atom": 7.8, "centre_eV": -2.21, "lower_mark_eV": -3.4, "upper_mark_eV": -1.0}, "Sn 5s": {"electrons_per_atom": 1.2, "centre_eV": -7.96, "lower_mark_eV": -8.9, "upper_mark_eV": -4.0}, "Sn 5p": {"electrons_per_atom": 2.5, "centre_eV": -3.06, "lower_mark_eV": -4.8, "upper_mark_eV": -0.8}}, "states_at_the_fermi_level_per_eV_per_atom": 1.01, "mean_states_per_eV_per_atom_in_ranges_from_the_fermi_level": {"−1.5 to 0 eV": 1.33, "−0.3 to 0 eV": 1.15, "0 to 0.3 eV": 1.38, "0 to 1.5 eV": 1.97}, "shares_at_the_fermi_level_percent": {"U 5f": 53, "U 6d": 19, "Co 3d": 18, "Sn 5p": 4, "the rest": 6}, "states_at_the_fermi_level_per_eV_per_atom_of_its_element": {"U 6d": 0.47, "U 5f": 1.33, "Co 3d": 0.45, "Sn 5s": 0.017, "Sn 5p": 0.22}}, "ground_state": {"method": "r²SCAN", "program": "our DFT code", "energy_above_hull_meV_per_atom": 32, "magnetic_order": "ferrimagnetic"}, "notes_on_the_results": {"notes": ["Within 1.5 eV of the Fermi level the density of states, per eV and atom and averaged over about 0.1 eV, is highest (3.63) at +1.40 eV. Within 1.5 eV of the Fermi level it is lowest (0.95) at −0.05 eV.", "The remaining notes are on the crystal's structure and ground state.", "The ground state's moments on uranium are the spins alone, without the orbital moments that spin–orbit coupling brings. The real moments on uranium, and their order, may be quite different, and in many such metals they vanish."]}, "run_times": {"this_property": ["Our DFT code, r²SCAN single point with density of states (10 atoms, 250 k-points, 1,539-point k-mesh for the density of states, spin-polarised): 51 s on 16 vCPUs (AMD EPYC)."]}}